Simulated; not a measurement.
{"material": "amorphous Ga₂O₃", "defect": "W in place of Ga", "method": "These results are calculated by density functional theory, in the hybrid HSE06 unless a key names another functional. The film is modelled by 6 periodic cells, with no surface, which were chosen from 8 for a low energy and a wide gap. First the learned potential PET-MAD-S 1.6 quenched them from the melt at about 50 K/ps, with springs to keep hot anions from pairing. r²SCAN then aged each by keeping whichever of over 100 local disturbances lowered it, and r²SCAN+rVV10 relaxed it to zero stress. Plain r²SCAN then relaxed its atoms once more. Each site is a random Ga atom of a cell. The film only relaxes about the defect, and isn't melted or annealed with it, so an impurity that was there during growth may be bonded otherwise. Our plane-wave PAW DFT code relaxed each charge at fixed volume and spin, first in r²SCAN (500 eV) from distorted starts and from the neighbouring charges' structures, and then in HSE06 (450 eV) from the best of those, at the k-point (¼, ¼, ¼), with Γ too for the band edges. Spin–orbit coupling and zero-point motion are left out. Charged cells have Kumagai and Oba's correction, and vertical levels that of Gake et al., both in our own code, with the film's dielectric constants from perturbation theory in r²SCAN, at Γ in one to three of its cells.", "known_error": "In our tests, mostly on vacancies, H and main-group guests in oxides and nitrides, a site's thermodynamic level in HSE06 moved by 0.05 eV in VASP at the same structures (root mean square), by 0.2 in a cell four times as large, and by 0.2 with 60% more starts, which moved a mean of six sites by 0.1. Most hardly moved, and a few by 1 eV or more. Those starts moved HSE06's vertical levels by 0.4 eV, and formation energies in both HSE06 and r²SCAN by 0.2, apart from two sites in Si₃N₄. Where we compared them, HSE06's gaps of such cells lay from about 1.5 eV under measured ones (SiO₂ and AlN) to about 1 over (Nb₂O₅), so whether a level near an edge is in a real film's gap isn't settled.", "check_against_measurements": "In HSE06, eleven vertical levels in amorphous oxides were 0.9 eV from measured absorption, photoemission and detrapping energies (root mean square), which misses our bar of 0.6, though an absorption also has the attraction that these leave out. The error in a change was 1.2 eV, against 2.1 for predicting none. HSE06's thermodynamic levels in two silicate glasses failed against redox potentials in melts: under 80% of pairs were in order, and changes were worse than predicting none. A melt compensates each charge and these cells don't, and the errors follow the defect's charge, by about 1 eV for each unit.", "definitions": "A level is the Fermi level at which two relaxed charges are equal in energy, whatever barrier lies between them. A vertical level keeps the atoms of its first charge, and has no attraction between electron and hole. Each method's edges are its own highest filled and lowest empty levels of the same cell with nothing added. They can be tail states, and they and the film's own traps can lie on the miscoordinated atoms that a fast quench leaves. U is the level at which a charge gains an electron less that at which it loses one. It is given only at sites where every carrier is on or beside the defect, and the spin on the W changes in both steps with no bond between anions made or broken, so its mean needn't be the difference of the mean levels. A carrier counts as spread if under about half of it lies in a sphere of 15 atoms' volume. So small a cell can't hold a shallow, hydrogen-like state. A state with no unpaired electron is spin-restricted. Each method has its own state of each charge, which is the lowest that it found, except that one with a spread carrier has to be 0.7 eV lower to count, and one with a carrier trapped elsewhere 0.5 eV. Charges that weren't tried can be lower, as the film itself can trap further carriers. A bond is any contact within 0.45 Å of the covalent radii's sum that no third atom bridges at over 80°. Formation energies have the Fermi level at the method's own valence edge, and exchange atoms with bcc W and α-Ga. They leave out what the glass itself gained, where undoing the defect shows a gain. If the W held all the change, its formal valence would be the charge plus 3. An atom's spin or share is that in its Voronoi cell.", "charges_tried": ["+3", "+2", "+1", "0", "−1"], "site": "6 of 6", "place_angstrom": [7.33, 6.42, 1.52], "bonds_of_the_Ga_that_was_there_in_r2scan": "O at 1.86, O at 1.88, O at 1.91, O at 1.92, O at 1.95 Å", "the_host_cells_atoms_by_number_of_bonds_in_r2scan": {"Ga": {"4": 22, "5": 18, "6": 2}, "O": {"2": 3, "3": 56, "4": 4}}, "structure_before_relaxing_made_from_the_r2scan_host": {"lattice_angstrom": [[10.767, -0.296, 0.068], [-0.297, 10.896, -0.041], [0.068, -0.041, 10.843]], "positions_angstrom": {"Ga1": [1.14, 9.29, 4.59], "Ga2": [8.13, 7.17, 9.25], "Ga3": [4.79, 4.86, 0.23], "Ga4": [2.76, 0.01, 2.78], "Ga5": [1.93, 0.48, 8.75], "Ga6": [10.46, 2.01, 8.88], "Ga7": [9.62, 10.47, 2.36], "Ga8": [2.63, 6.65, 9.75], "Ga9": [4.43, 1.13, 6.6], "Ga10": [5.37, 4.27, 3.19], "Ga11": [-0.05, 8.77, 7.74], "Ga12": [5.37, 4.88, 6.39], "Ga13": [1.69, 6.55, 6.71], "Ga14": [8.33, 4.07, 7.97], "Ga15": [5.57, 1.28, 2.25], "Ga16": [6.08, 7.31, 3.98], "Ga17": [6.95, 11.04, 4.67], "Ga18": [4.02, 10.32, 0.0], "Ga19": [9.45, 6.31, 5.85], "Ga20": [8.25, 4.19, 0.0], "Ga21": [6.28, 8.05, 6.69], "Ga22": [5.65, 3.15, 8.64], "Ga23": [2.65, 7.14, 3.75], "Ga24": [8.39, 2.48, 2.87], "Ga25": [3.41, 2.12, 11.18], "Ga26": [9.33, 2.96, 5.45], "Ga27": [10.01, 5.32, 2.82], "Ga28": [4.48, 9.49, 4.92], "Ga29": [5.53, 7.92, 10.11], "Ga30": [8.85, 9.33, 5.57], "Ga31": [0.51, 1.8, 3.92], "Ga32": [7.67, 0.89, 7.79], "Ga33": [1.18, 8.7, 1.13], "Ga34": [2.63, 3.78, 7.97], "Ga35": [0.85, 4.3, 10.81], "Ga36": [6.8, 9.46, 1.71], "Ga37": [7.45, 1.35, 10.71], "Ga38": [3.2, 9.1, 7.88], "Ga39": [9.34, 10.01, 10.29], "Ga40": [2.76, 3.79, 5.13], "Ga41": [2.18, 4.18, 2.38], "O42": [0.66, 10.89, 3.37], "O43": [6.39, 8.95, 4.95], "O44": [4.17, 9.08, 9.45], "O45": [4.62, 4.16, 4.86], "O46": [1.85, 3.05, 0.83], "O47": [8.11, 0.2, 9.44], "O48": [8.92, 5.49, 1.32], "O49": [6.5, -0.11, 2.95], "O50": [2.04, 2.83, 3.69], "O51": [9.03, 2.27, 7.66], "O52": [2.38, 5.37, 3.85], "O53": [0.07, 2.28, 5.57], "O54": [6.5, 7.65, 8.47], "O55": [3.31, 2.58, 6.48], "O56": [-0.04, 7.01, 7.15], "O57": [5.67, 0.92, 0.41], "O58": [4.03, 4.42, 1.88], "O59": [1.33, 8.23, 2.96], "O60": [5.92, 6.48, 5.75], "O61": [3.74, 1.43, 2.11], "O62": [6.7, 3.9, 7.17], "O63": [8.67, 10.06, 3.92], "O64": [8.17, 10.5, 0.97], "O65": [7.73, 10.59, 6.42], "O66": [5.39, 0.42, 5.21], "O67": [0.04, 0.58, 9.38], "O68": [8.01, 1.86, 4.66], "O69": [8.22, 2.55, 1.02], "O70": [10.43, 9.47, 0.98], "O71": [10.1, 3.4, 10.07], "O72": [6.35, 2.79, 2.83], "O73": [1.39, 9.46, 8.58], "O74": [2.65, 9.86, 1.26], "O75": [4.5, 3.23, 10.19], "O76": [6.45, 5.7, 3.11], "O77": [9.35, 8.56, 9.07], "O78": [8.32, 7.74, 6.36], "O79": [4.35, 6.46, 10.46], "O80": [1.32, 7.36, -0.02], "O81": [1.92, 4.76, 6.51], "O82": [9.19, 4.58, 6.39], "O83": [7.26, 7.95, 2.61], "O84": [0.71, 5.12, 1.68], "O85": [3.22, 0.03, 7.41], "O86": [4.56, 8.86, 6.66], "O87": [2.82, 10.2, 4.4], "O88": [4.4, 4.49, 7.96], "O89": [2.01, 4.9, 9.48], "O90": [1.53, 2.37, 8.52], "O91": [10.02, 1.42, 2.63], "O92": [5.3, 9.14, 0.75], "O93": [4.32, 7.93, 3.7], "O94": [5.84, 1.42, 7.87], "O95": [7.25, 7.6, 0.01], "O96": [9.37, 3.82, 3.69], "O97": [3.19, 0.66, 10.14], "O98": [7.31, 2.98, 9.57], "O99": [10.65, 9.31, 6.05], "O100": [2.78, 7.21, 8.01], "O101": [6.56, 5.01, 0.49], "O102": [8.53, 5.39, 9.23], "O103": [2.04, 7.79, 5.41], "O104": [9.96, 6.56, 4.15], "W105": [7.33, 6.42, 1.52]}}, "gap_in_hse06_ev": 3.7, "gap_in_r2scan_ev": 2.48, "levels": [{"charges": "+3/+2", "above_valence_edge_in_hse06_ev": 2.39, "below_conduction_edge_in_hse06_ev": 1.31, "above_valence_edge_in_r2scan_ev": 1.64}, {"charges": "+2/+1", "above_valence_edge_in_hse06_ev": 2.91, "below_conduction_edge_in_hse06_ev": 0.79, "above_valence_edge_in_r2scan_ev": 2.19}, {"charges": "+1/0", "above_valence_edge_in_hse06_ev": 4.04, "below_conduction_edge_in_hse06_ev": -0.35, "above_valence_edge_in_r2scan_ev": 3.02, "notes_on_hse06": ["Here it lies above the conduction edge, so charge 0 is at best metastable."]}, {"charges": "0/−1", "above_valence_edge_in_hse06_ev": 4.64, "below_conduction_edge_in_hse06_ev": -0.95, "above_valence_edge_in_r2scan_ev": 3.75, "notes_on_hse06": ["Here it lies above the conduction edge, so charge −1 is at best metastable."]}], "vertical_levels": [{"from_charge": "+3", "to_charge": "+2", "above_valence_edge_in_hse06_ev": 3.64, "below_conduction_edge_in_hse06_ev": 0.05}, {"from_charge": "+2", "to_charge": "+3", "above_valence_edge_in_hse06_ev": 0.58, "below_conduction_edge_in_hse06_ev": 3.11}, {"from_charge": "+2", "to_charge": "+1", "above_valence_edge_in_hse06_ev": 4.0, "below_conduction_edge_in_hse06_ev": -0.3, "notes_on_hse06": ["Here it lies within the conduction band."]}, {"from_charge": "+1", "to_charge": "+2", "above_valence_edge_in_hse06_ev": 1.8, "below_conduction_edge_in_hse06_ev": 1.89}, {"from_charge": "0", "to_charge": "+1", "above_valence_edge_in_hse06_ev": 2.55, "below_conduction_edge_in_hse06_ev": 1.14}, {"from_charge": "−1", "to_charge": "0", "above_valence_edge_in_hse06_ev": 2.94, "below_conduction_edge_in_hse06_ev": 0.76}], "u_by_charge_in_hse06_ev": {"+2": 0.52, "+1": 1.14, "0": 0.6}, "states_in_hse06": [{"charge": "+3", "unpaired_electrons": 0, "lowest_of_the_charges_tried_at_fermi_levels": "below 2.39 eV", "formation_energy_in_r2scan_ev": -3.89, "correction_included_in_hse06_ev": 1.77, "bonds_of_the_added_W": "O at 1.77, O at 1.78, O at 1.81, O at 1.91, O at 1.97 Å", "unpaired_electrons_tried_in_either_method": [0], "starts": {"HSE06": 1, "r²SCAN": 7}, "largest_force_ev_per_angstrom": 0.026, "relaxed_positions_of_atoms_that_moved_over_0.15_angstrom": {"Ga3": [4.48, 4.92, 0.23], "Ga6": [10.5, 1.97, 8.73], "Ga8": [2.46, 6.73, 9.72], "Ga16": [6.02, 7.24, 4.1], "Ga20": [8.46, 4.0, -0.15], "Ga24": [8.62, 2.57, 2.86], "Ga27": [10.65, 5.34, 3.26], "Ga29": [5.34, 7.91, 9.95], "Ga40": [2.68, 3.66, 5.24], "O45": [4.38, 4.46, 4.85], "O48": [8.83, 5.29, 1.37], "O52": [1.8, 5.5, 3.79], "O55": [3.47, 2.62, 6.55], "O58": [3.91, 4.65, 1.98], "O68": [8.1, 1.96, 4.56], "O79": [4.19, 6.53, 10.44], "O80": [1.16, 7.42, -0.05], "O92": [5.48, 9.05, 0.58], "O95": [7.68, 7.5, 0.15], "O96": [9.66, 3.84, 3.74], "O101": [6.3, 5.26, 0.54], "O104": [9.82, 6.65, 4.17]}}, {"charge": "+2", "unpaired_electrons": 1, "carriers": "on or beside the defect", "lowest_of_the_charges_tried_at_fermi_levels": "above 2.39 eV and below 2.91 eV", "formation_energy_in_r2scan_ev": -2.25, "correction_included_in_hse06_ev": 0.97, "bonds_of_the_added_W": "O at 1.81, O at 1.88, O at 1.91, O at 1.93, O at 1.96 Å", "atoms_with_most_spin": [{"atom": "W105", "spin": 0.7}], "unpaired_electrons_tried_in_either_method": [1], "starts": {"HSE06": 1, "r²SCAN": 9}, "largest_force_ev_per_angstrom": 0.011, "relaxed_positions_of_atoms_that_moved_over_0.15_angstrom": {"Ga20": [8.31, 4.01, -0.07], "Ga29": [5.4, 7.92, 9.98], "O48": [8.88, 5.3, 1.35], "O92": [5.46, 9.07, 0.6], "O95": [7.64, 7.52, 0.12]}}, {"charge": "+1", "unpaired_electrons": 2, "carriers": "on or beside the defect", "lowest_of_the_charges_tried_at_fermi_levels": "above 2.91 eV", "formation_energy_in_r2scan_ev": -0.07, "correction_included_in_hse06_ev": 0.32, "bonds_of_the_added_W": "O at 1.89, O at 1.94, O at 1.95, O at 1.97, O at 2.01 Å", "atoms_with_most_spin": [{"atom": "W105", "spin": 1.44}, {"atom": "O101", "spin": 0.11, "from_the_added_atom_angstrom": 2.0, "bonds": "Ga at 1.82, Ga at 1.95, W at 2.01 Å"}], "other_minima": [{"uncorrected_energy_over_this_in_hse06_ev": 0.19, "unpaired_electrons": 0}], "unpaired_electrons_tried_in_either_method": [0, 2], "starts": {"HSE06": 2, "r²SCAN": 12}, "largest_force_ev_per_angstrom": 0.017, "relaxed_positions_of_atoms_that_moved_over_0.15_angstrom": {"Ga20": [8.28, 4.02, -0.08], "O48": [8.94, 5.31, 1.3], "O83": [7.13, 8.01, 2.63]}}, {"charge": "0", "unpaired_electrons": 1, "carriers": "on or beside the defect", "formation_energy_in_r2scan_ev": 2.95, "bonds_of_the_added_W": "O at 1.92, O at 1.96, O at 1.97, O at 1.98, O at 2.02, Ga at 2.64 Å", "atoms_with_most_spin": [{"atom": "W105", "spin": 0.8}], "other_minima": [{"uncorrected_energy_over_this_in_hse06_ev": 0.1, "unpaired_electrons": 3, "carriers": "some away from the defect"}], "unpaired_electrons_tried_in_either_method": [1, 3], "starts": {"HSE06": 2, "r²SCAN": 13}, "largest_force_ev_per_angstrom": 0.047, "relaxed_positions_of_atoms_that_moved_over_0.15_angstrom": {"Ga14": [8.28, 4.0, 7.79], "Ga20": [8.21, 3.98, -0.22], "Ga26": [9.33, 3.1, 5.22], "Ga27": [9.87, 5.63, 2.82], "Ga35": [0.74, 4.41, 10.85], "Ga37": [7.41, 1.19, 10.67], "O48": [9.01, 5.26, 0.83], "O53": [0.04, 2.42, 5.47], "O62": [6.62, 3.75, 7.1], "O69": [8.2, 2.41, 0.93], "O82": [9.09, 4.6, 6.26], "O95": [7.39, 7.51, 0.1], "O96": [9.29, 3.94, 3.51], "O98": [7.23, 2.81, 9.52], "O101": [6.61, 4.89, 0.57], "O102": [8.37, 5.31, 9.04], "O104": [10.34, 6.53, 4.38], "W105": [7.6, 6.29, 1.64]}}, {"charge": "−1", "unpaired_electrons": 2, "carriers": "on or beside the defect", "formation_energy_in_r2scan_ev": 6.7, "correction_included_in_hse06_ev": -0.01, "bonds_of_the_added_W": "O at 1.90, O at 2.00, O at 2.01, O at 2.03, O at 2.14 Å", "shortest_new_or_shortened_unbridged_contacts_between_the_films_cations": ["Ga10–Ga16 at 2.71 Å"], "atoms_with_most_spin": [{"atom": "W105", "spin": 1.47}, {"atom": "O83", "spin": 0.1, "from_the_added_atom_angstrom": 1.9, "bonds": "Ga at 1.81, W at 1.90, Ga at 2.17 Å"}], "other_minima": [{"uncorrected_energy_over_this_in_hse06_ev": -0.17, "unpaired_electrons": 2, "carriers": "some away from the defect"}, {"uncorrected_energy_over_this_in_hse06_ev": 0.09, "unpaired_electrons": 4, "carriers": "some away from the defect"}, {"uncorrected_energy_over_this_in_hse06_ev": 0.12, "unpaired_electrons": 0, "carriers": "some spread over the cell"}], "unpaired_electrons_tried_in_either_method": [0, 2, 4], "starts": {"HSE06": 4, "r²SCAN": 16}, "largest_force_ev_per_angstrom": 0.012, "relaxed_positions_of_atoms_that_moved_over_0.15_angstrom": {"Ga10": [5.51, 4.61, 3.25], "Ga16": [5.85, 7.2, 3.98], "Ga17": [6.96, 11.24, 4.61], "Ga24": [8.02, 3.03, 2.97], "Ga30": [8.72, 9.35, 5.47], "Ga31": [0.47, 1.99, 3.7], "Ga37": [7.51, 1.27, 10.83], "O53": [0.07, 2.13, 5.45], "O58": [4.06, 4.62, 1.95], "O63": [8.59, 10.2, 3.86], "O68": [7.97, 2.07, 4.62], "O69": [8.12, 2.59, 1.16], "O72": [6.06, 2.85, 2.88], "O76": [7.48, 4.83, 3.31], "O91": [10.31, 1.4, 2.26], "O93": [4.2, 8.05, 3.73], "O95": [7.22, 7.45, 0.11], "O96": [9.81, 3.59, 3.62], "W105": [7.29, 6.29, 1.91]}}]}